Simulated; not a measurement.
{"formula": "TmMgSn", "space_group": "I4/mmm", "property": "Seebeck coefficient against doping and temperature", "of": {"carriers": "holes"}, "method": {"name": "Boltzmann equation at a constant relaxation time, on r²SCAN's bands with spin–orbit coupling", "program": "VASP 6.6.1 and BoltzTraP2 26.3.1", "known_error": "In our tests on six undoped semimetals at 300 K, it had the wrong sign in four, and missed the measured coefficients by 9 to 177 μV/K. In later tests with our DFT code on ScAs and WSi₂, whose bands overlap by over 1 eV, it had the right signs, and missed their small coefficients by up to 7 μV/K. Our only test on a doped crystal whose bands overlap by over 0.1 eV in r²SCAN was Cu₃SbSe₄, which is really a semiconductor, and there it missed measured coefficients by up to 340 μV/K."}, "notes": ["The bands are VASP's, with its own PAW files, since our DFT code can't give spin–orbit coupling with the PAW files that we made to hold 4f in the core. So their gap without the coupling can differ from the ground state's.", "Each mass is that of one parabolic band with as many holes and the same conductivity or Seebeck coefficient. Those are of the holes alone, and count the undoped crystal's own among them.", "The values without an axis are for grains of all orientations side by side.", "While one sign of carrier conducts, the coefficient depends on how the relaxation time changes with energy, and not on its length. The second set of values has scattering in proportion to the density of states, which in doped crystals missed measurements by more, nearly always falling short, and sometimes had the wrong sign. Among undoped semimetals it had the measured sign in CoSi, NbP, NbAs, TaAs and ScAs, but on r²SCAN's bands not in Fe₂VAl.", "Doping only moves the Fermi level in the static crystal's bands, which is crude at 10²¹ per cm³. Phonon drag and polarons are left out, and whether the crystal can be so doped or so heated isn't calculated.", "The remaining notes are on the crystal's structure and ground state.", "Tm is calculated as trivalent, with its 4f electrons held in the core, so their moment and levels are left out. Its PAW file is pslibrary's, regenerated with an added f projector that was set by agreement with VASP.", "The ground state's values with spin–orbit coupling are our DFT code's without it, plus the changes that VASP finds in r²SCAN, since our DFT code can't add it with our PAW files that hold 4f electrons in the core."], "caution": "Some of these results are doubtful; see the notes after them.", "values": {"net_doping_per_cm3": [1e+18, 1e+19, 1e+20, 1e+21], "seebeck_coefficient_microvolt_per_K": {"300 K": [5, 5, 5, 3], "600 K": [4, 4, 4, 6], "900 K": [3, 3, 4, 7]}, "seebeck_coefficient_with_scattering_by_density_of_states_microvolt_per_K": {"300 K": [8, 8, 9, 12], "600 K": [8, 8, 9, 13], "900 K": [4, 4, 5, 10]}, "seebeck_coefficient_by_axis_microvolt_per_K": {"a": {"300 K": [7, 7, 7, 5], "600 K": [6, 6, 7, 8], "900 K": [6, 6, 7, 10]}, "c": {"300 K": [-2, -2, -2, -5], "600 K": [-8, -8, -8, -8], "900 K": [-13, -13, -13, -11]}}, "conductivity_over_relaxation_time_1e18_per_ohm_m_s": {"300 K": [190, 190, 190, 200], "600 K": [190, 190, 190, 200], "900 K": [200, 200, 200, 200]}, "conductivity_over_relaxation_time_by_axis_1e18_per_ohm_m_s": {"a": {"300 K": [230, 230, 240, 250], "600 K": [240, 240, 240, 250], "900 K": [240, 240, 240, 250]}, "c": {"300 K": [97, 97, 97, 93], "600 K": [96, 96, 96, 93], "900 K": [97, 97, 97, 93]}}, "undoped_seebeck_coefficient_microvolt_per_K": {"300 K": 5, "600 K": 4, "900 K": 3}, "undoped_seebeck_coefficient_with_scattering_by_density_of_states_microvolt_per_K": {"300 K": 8, "600 K": 8, "900 K": 4}, "undoped_seebeck_coefficient_by_axis_microvolt_per_K": {"a": {"300 K": 7, "600 K": 6, "900 K": 6}, "c": {"300 K": -2, "600 K": -8, "900 K": -13}}, "undoped_conductivity_over_relaxation_time_1e18_per_ohm_m_s": {"300 K": 190, "600 K": 190, "900 K": 200}, "undoped_conductivity_over_relaxation_time_by_axis_1e18_per_ohm_m_s": {"a": {"300 K": 230, "600 K": 240, "900 K": 240}, "c": {"300 K": 97, "600 K": 96, "900 K": 97}}, "undoped_carriers_of_each_sign_per_cm3": {"300 K": 2.2e+21, "600 K": 2.2e+21, "900 K": 2.3e+21}, "fermi_level_below_the_valence_band_top_eV": {"300 K": [0.56, 0.56, 0.57, 0.64], "600 K": [0.56, 0.56, 0.57, 0.64], "900 K": [0.56, 0.56, 0.57, 0.64]}, "conductivity_mass_in_electron_masses": {"300 K": [0.71, 0.71, 0.7, 0.69], "600 K": [0.7, 0.7, 0.7, 0.7], "900 K": [0.69, 0.69, 0.69, 0.71]}, "seebeck_mass_in_electron_masses": {"300 K": [1.6, 1.6, 1.6, 1.1], "600 K": [1.2, 1.2, 1.2, 1.1], "900 K": [1.0, 1.0, 1.0, 1.1]}, "highest_power_factor_over_relaxation_time_1e10_W_per_m_K2_s": {"300 K": 0.56, "600 K": 0.68, "900 K": 0.94}, "doping_at_that_power_factor_per_cm3": {"300 K": 2e+20, "600 K": 1e+21, "900 K": 1e+21}, "seebeck_coefficient_at_that_power_factor_microvolt_per_K": {"300 K": 5, "600 K": 6, "900 K": 7}, "overlap_of_these_bands_eV": 1.18}, "structure": {"cell": {"a": 4.341, "c": 15.713}, "sites": [["Tm", "4e", 0, 0, 0.1667], ["Mg", "4c", 0, 0.5, 0], ["Sn", "4e", 0, 0, 0.3627]], "relaxed_in": "r²SCAN", "starting_structure": "a calculated one from the Materials Project"}, "ground_state": {"method": "r²SCAN", "program": "our DFT code", "energy_above_hull_meV_per_atom": 0, "magnetic_order_without_4f_moments": "none"}, "notes_on_the_results": {"notes": ["The undoped crystal's own electrons and holes change the coefficient by 10 μV/K or more up to 10²⁰ per cm³ at 300 K, up to 10²¹ at 600 K and up to 10²¹ at 900 K, and the second set's often at heavier doping and lower temperature too. Those values hang on the overlap, and on giving electrons and holes the same relaxation time. r²SCAN can close a real gap. In our DFT code and without spin–orbit coupling, HSE06 gives these bands no gap.", "The bands have an overlap of 1.18 eV, against an overlap of 1.19 eV without spin–orbit coupling. A narrow gap or an overlap can change much with the method, and these results with it. The 4f electrons of Tm are held in the core. That leaves out their moments, which would scatter the carriers, and their levels, which may lie in the gap and trap them.", "Within 0.3 eV of their top, the valence bands have maxima at a point near k = (0.1, 0.1, 0.57) (8 valleys) and at a point near k = (0, 0, 0.57) (2 valleys, 0.02 eV lower). Here k is in the reciprocal axes of the conventional cell. Valleys with a barrier of under 15 meV between them count as one.", "BoltzTraP2 interpolated the bands from 678 k-points that symmetry leaves distinct, and misses further points in and around the overlap by about 2 meV.", "If the real crystal has a gap, even HSE06 may leave it too narrow or closed, since the structure was relaxed without one, which can move the bonds that set it.", "The undoped values hang on the overlap, and the coefficient above all on the assumption that electrons and holes have the same relaxation time.", "The highest power factor is sought among the dopings of 10¹⁷ to 10²¹ per cm³ that give the coefficient the carriers' own sign, and leave the Fermi level within 0.5 eV of the overlap. At 600 and 900 K it is still rising at one of those limits. At 300, 600 and 900 K its coefficient is under 100 μV/K in size, so the carriers' own conduction of heat would leave a poor thermoelectric.", "The remaining notes are on the crystal's structure and ground state.", "Learned potentials relaxed some other structures of this formula and put them higher, and DFT didn't calculate them, so one may still be lower."]}, "run_times": {"this_property": ["VASP, r²SCAN single point, 2 runs (6 atoms): 47 s (36 k-points, light settings) and 2.3 min (400 k-points) on 4 vCPUs (AMD EPYC).", "VASP, r²SCAN single point with band energies (6 atoms, 400 k-points, bands at 87 k-points): 2.1 min on 16 vCPUs (AMD EPYC).", "VASP, r²SCAN+SOC single point with band energies, 4 runs (6 atoms, 400 k-points): from 10 min (bands at 30 k-points) to 31 min (bands at 254 k-points) on 16 vCPUs, summing to 89 min.", "BoltzTraP2, band interpolation and Boltzmann transport (6 atoms, 20 bands, 678 irreducible k-points): 28 s on 4 vCPUs (AMD EPYC).", "BoltzTraP2, band interpolation and search for valleys (6 atoms, 20 bands, 678 irreducible k-points): 20 s on 4 vCPUs (AMD EPYC).", "Together these used 24 vCPU-hours."]}}